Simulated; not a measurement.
{"reaction": "Te(OEt)2 → TeH(OEt) + MeCHO", "what": "β-Hydride elimination from OEt in diethoxotellurium, in the gas", "ligands": {"OEt": "ethoxo"}, "about": "Each species is calculated as one uncharged molecule in vacuum, in its lowest form found, whatever its form in a real solid, liquid or vapour. Molecules are chosen to fill series, and some have never been made.", "series": ["β-Hydride elimination from OEt in M(OEt)2, in the gas", "β-Hydride elimination from X in TeX2, in the gas"], "method": {"program": "The DFT code, in Gaussian basis sets, with all electrons and scalar relativity (X2C).", "structures": "Shapes, conformers and spins were searched with the learned potential OrbMol-v2. The lowest few of each spin were then relaxed in PBE0-D3(BJ), which also gave the harmonic vibrations. That used x2c-TZVPPall on C and H, and the energies' basis on other atoms.", "energies": "Single points on those structures, each with a search for lower electronic states, in x2c-TZVPPall (quadruple zeta from K on) with added diffuse functions, and with no counterpoise correction. Open shells are unrestricted, and so is a singlet where that lowers it. Each species has the spin that is lowest in ωB97M-V, which is the main method. ωB97M(2) is a double hybrid.", "CCSD(T)": "On restricted Hartree–Fock orbitals, in x2c-TZVPPall, plus MP2's change on going to x2c-QZVPPall with added diffuse functions. Hf to Hg instead have cc-pwCVTZ-PP and cc-pwCVQZ-PP, with core potentials. The valence is correlated, with any shells just under it, and the rest is frozen. It isn't extrapolated to a complete basis.", "thermal_terms": "An ideal gas at 1 bar, of rigid rotors with PBE0-D3(BJ)'s unscaled harmonic vibrations. The entropy of modes under about 100 cm⁻¹ is damped by Grimme's formula. Only one conformer counts, so entropies and free energies of floppy molecules are rough. All the methods share these terms, and the spin–orbit shift.", "charges_and_bond_orders": "Intrinsic charges and spin populations come from the DFT code's own form of intrinsic atomic orbitals, and bond orders are Wiberg–Mayer indices in similar orbitals.", "spin_orbit_coupling": "Its shift is that of self-consistent two-component PBE0, in a triple-zeta basis with spin–orbit core potentials on heavy atoms. A light degenerate radical has its first-order lowering instead, and a free F, Cl or Br atom has its hydride's shift plus that lowering (an atom's from the DFT code's built-in PBE atom)."}, "check_against_measurements": "This kind of step is unchecked, as the check had no such case. On 16 measured enthalpies of reductive elimination (of H2, CH4, SiH4 or a halogen, mostly from groups 13 and 14), ωB97M-V is off by a mean of 11 kJ/mol (3.7%), and passes the marks that were set beforehand.", "check_of_the_search": "Of 139 random reactions that were searched again, with 2.5 times the effort and other random starts, 0 of 263 species and 2 of 32 saddles came out over 4 kJ/mol lower. The largest fall in a barrier was 41 kJ/mol (13%). The reaction enthalpies moved by a mean of 0.1 kJ/mol (0.04%). That leaves out 1 whose repeat hadn't ended.", "products_less_reactants": {"enthalpy_at_298_K_kJ_per_mol": {"ωB97M-V": 46.9, "PBE0-D3(BJ)": 51.4, "r²SCAN-D4": 51.1, "ωB97M(2)": 50.3, "CCSD(T)": 47.0}, "agreement": "The 5 values agree on its sign. They span 4 kJ/mol, or 10% of ωB97M-V's.", "its_parts_kJ_per_mol": {"ωB97M-V electronic energy": 65.8, "spin–orbit shift": 0.7, "PBE0-D3(BJ) zero-point energy": -22.6, "heating to 298 K": 3.0}, "PBE0-D3(BJ)_entropy_at_298_K_J_per_mol_K": 191, "ωB97M-V_Gibbs_energy_at_1_bar_kJ_per_mol": {"298 K": -10, "500 K": -51, "700 K": -91}, "D3(BJ)_dispersion's_part_of_PBE0's_value_kJ_per_mol": 13.2}, "barrier": {"path": "One step, in the reactant's spin, in which a hydrogen moves from the ligand's β carbon to the centre, through a four-membered ring. No other mechanism was searched, and one may be faster.", "search": "It's the lowest found in 32 tries with the learned potential OrbMol-v2, refined in PBE0-D3(BJ). It was followed downhill to both sides in PBE0-D3(BJ) too.", "check_against_measurements": "This reaction counts as unchecked, as the check had too few cases like it. A check on 9 measured activation energies (of β-hydride elimination from alkyls of B, Al and Ga, and of the decay of SiH4, Si2H6 and GeH4) missed its marks, as only 5 gave a saddle in PBE0. With ωB97M-V added for such saddles, 9 of the same cases give one, and ωB97M-V is off by a mean of 10 kJ/mol (6.3%), and most on Si2H6, whose saddle lies under its products. Its changes between like molecules are 83% off, and too few are clear for a verdict.", "from_the_separate_reactants_to_the_saddle_without_tunnelling": {"enthalpy_at_298_K_kJ_per_mol": {"ωB97M-V": 187.9, "PBE0-D3(BJ)": 171.7, "r²SCAN-D4": 165.1, "ωB97M(2)": 188.6, "CCSD(T)": 187.4}, "agreement": "The 5 values agree on its sign. They span 23 kJ/mol, or 13% of ωB97M-V's.", "its_parts_kJ_per_mol": {"ωB97M-V electronic energy": 206.8, "spin–orbit shift": -3.4, "PBE0-D3(BJ) zero-point energy": -14.9, "heating to 298 K": -0.7}, "PBE0-D3(BJ)_entropy_at_298_K_J_per_mol_K": 2, "ωB97M-V_Gibbs_energy_at_1_bar_kJ_per_mol": {"298 K": 187, "500 K": 187, "700 K": 186}, "D3(BJ)_dispersion's_part_of_PBE0's_value_kJ_per_mol": 1.8}, "saddle_in_PBE0-D3(BJ)": {"imaginary_wavenumber_cm⁻¹": 481, "breaking": [{"bond": "C–H", "length_Å": 1.301, "order": 0.53}, {"bond": "Te–O", "length_Å": 2.189, "order": 0.36}], "forming": [{"bond": "Te–H", "length_Å": 1.883, "order": 0.3}], "moving_hydrogen's_intrinsic_charge_e": 0.01, "centre's_intrinsic_charge_e": 0.87, "atoms_Å": "Te 0.000 0.000 0.000; C 0.625 -0.349 -3.715; C 1.314 0.445 -2.627; O 1.371 -0.277 -1.414; H -0.426 -0.517 -3.467; H 1.108 -1.319 -3.844; H 0.665 0.189 -4.665; H 0.804 1.406 -2.479; H 2.348 0.660 -2.916; C -3.212 -1.096 -1.248; C -2.074 -1.317 -0.291; O -1.995 -0.497 0.752; H -4.131 -1.345 -0.708; H -3.264 -0.048 -1.541; H -3.142 -1.733 -2.130; H -1.858 -2.378 -0.092; H -1.062 -1.115 -1.083"}}, "rates": {"method": "Transition-state theory for this one path, with no tunnelling or recrossing. It's capped where the step or its reverse would outrun the collisions of hard spheres 5 Å across. It's the forward rate alone, in the high-pressure limit, so a small molecule at a reactor's pressure can be far slower, and a surface far faster. The rates aren't checked against measurements, and an error of 10 kJ/mol changes one 8-fold at 300 °C. The methods share their entropies, whose error can be tenfold too, and isn't in the spread.", "200 °C": {"log10_of_the_rate_per_s": {"ωB97M-V": -7.6, "PBE0-D3(BJ)": -5.8, "r²SCAN-D4": -5.1, "ωB97M(2)": -7.7, "CCSD(T)": -7.6}, "spread_across_methods_in_powers_of_ten": 2.6, "in_ωB97M-V": {"set_by": "the saddle", "ΔH_kJ_per_mol": 188, "log10_of_the_prefactor_of_exp(−ΔH/RT)_per_s": 13.1}}, "300 °C": {"log10_of_the_rate_per_s": {"ωB97M-V": -3.9, "PBE0-D3(BJ)": -2.4, "r²SCAN-D4": -1.8, "ωB97M(2)": -4.0, "CCSD(T)": -3.9}, "spread_across_methods_in_powers_of_ten": 2.1, "in_ωB97M-V": {"set_by": "the saddle", "ΔH_kJ_per_mol": 187, "log10_of_the_prefactor_of_exp(−ΔH/RT)_per_s": 13.2}}, "400 °C": {"log10_of_the_rate_per_s": {"ωB97M-V": -1.3, "PBE0-D3(BJ)": 0.0, "r²SCAN-D4": 0.5, "ωB97M(2)": -1.3, "CCSD(T)": -1.2}, "spread_across_methods_in_powers_of_ten": 1.8, "in_ωB97M-V": {"set_by": "the saddle", "ΔH_kJ_per_mol": 187, "log10_of_the_prefactor_of_exp(−ΔH/RT)_per_s": 13.2}}}, "species": [{"species": "Te(OEt)2", "name": "diethoxotellurium", "formula": "C4H10O2Te", "spin": "singlet", "starts_relaxed": {"by the learned potential": 36, "by DFT, until clearly higher": 3}, "in_PBE0-D3(BJ)": {"bonds_to_the_centre": [{"ligand": "OEt", "count": 2, "distances_Å": {"Te–O": 1.944}, "bond_order": 0.82, "relaxed_force_constant_N_per_m": 321, "ligand's_intrinsic_charge_e": -0.42}], "angles_degrees": {"O–Te–O": [101]}, "centre's_charge_e": {"intrinsic": 0.83, "Bader": 1.12}, "dipole_moment_D": 0.18, "highest_filled_level_eV": -6.04, "orbital_gap_eV": 4.71, "zero_point_energy_kJ_per_mol": 369.0, "entropy_at_298_K_J_per_mol_K": 410, "strongest_harmonic_infrared_bands_[cm⁻¹,km/mol]": [[568, 70], [905, 65], [1078, 171], [1089, 82], [3023, 105]], "atoms_Å": "Te 0.000 0.000 0.000; C -1.350 2.585 -2.057; C 0.051 2.022 -2.093; O 0.078 0.620 -1.841; H -1.789 2.471 -1.064; H -1.989 2.068 -2.775; H -1.335 3.647 -2.308; H 0.693 2.547 -1.376; H 0.491 2.145 -3.086; C -3.060 -0.960 -1.566; C -2.718 -1.038 -0.098; O -1.915 0.059 0.330; H -3.567 -0.021 -1.792; H -2.158 -1.018 -2.178; H -3.719 -1.785 -1.844; H -3.623 -0.987 0.514; H -2.215 -1.985 0.129"}}, {"species": "TeH(OEt)", "name": "ethoxohydridotellurium", "formula": "C2H6OTe", "spin": "singlet", "starts_relaxed": {"by the learned potential": 32, "by DFT, until clearly higher": 3}, "in_PBE0-D3(BJ)": {"bonds_to_the_centre": [{"ligand": "H", "count": 1, "distances_Å": {"Te–H": 1.669}, "bond_order": 0.96, "relaxed_force_constant_N_per_m": 259, "ligand's_intrinsic_charge_e": -0.04}, {"ligand": "OEt", "count": 1, "distances_Å": {"Te–O": 1.955}, "bond_order": 0.82, "relaxed_force_constant_N_per_m": 320, "ligand's_intrinsic_charge_e": -0.41}], "angles_degrees": {"H–Te–O": [95]}, "centre's_charge_e": {"intrinsic": 0.45, "Bader": 0.78}, "dipole_moment_D": 1.15, "highest_filled_level_eV": -6.32, "orbital_gap_eV": 4.64, "zero_point_energy_kJ_per_mol": 200.6, "entropy_at_298_K_J_per_mol_K": 339, "strongest_harmonic_infrared_bands_[cm⁻¹,km/mol]": [[640, 38], [1084, 93], [1133, 68], [2100, 65], [3004, 34]], "atoms_Å": "Te 0.000 0.000 0.000; H 0.983 -0.357 -1.300; C -3.549 -0.734 -2.150; C -2.252 -1.077 -1.461; O -1.642 0.140 -1.053; H -4.045 -1.646 -2.489; H -3.367 -0.097 -3.016; H -4.218 -0.207 -1.469; H -1.585 -1.619 -2.144; H -2.430 -1.724 -0.594"}}, {"species": "MeCHO", "name": "acetaldehyde", "formula": "C2H4O", "smiles": "CC=O", "spin": "singlet"}], "run_times": ["search over shapes, conformers and spins, with the learned potential OrbMol-v2, 3 runs (7 to 17 atoms): 18 to 132 s each on 4 vCPUs (AMD EPYC).", "PBE0-D3(BJ) relaxations and vibrations, in the DFT code (17 atoms): 252 s on 8 vCPUs (AMD EPYC).", "single points in four functionals, with PBE0's charges and bond orders, in the DFT code, 2 runs (17 atoms): 191 to 252 s each on 8 vCPUs (AMD EPYC).", "PBE0-D3(BJ) relaxations and vibrations, in the DFT code, 2 runs (7 to 10 atoms): 23 to 127 s each on 4 vCPUs (AMD EPYC).", "single points in four functionals, with PBE0's charges and bond orders, in the DFT code, 2 runs (7 to 10 atoms): 18 to 172 s each on 4 vCPUs (AMD EPYC).", "PBE0 single points without and with spin–orbit coupling, in the DFT code, 4 runs (7 to 17 atoms): 4 to 46 s each on 4 vCPUs (AMD EPYC, Intel Xeon).", "CCSD(T) in a triple-zeta basis, and MP2 in a quadruple-zeta one, in the DFT code, 3 runs (10 to 17 atoms): 24 to 335 s each on 16 vCPUs (AMD EPYC).", "CCSD(T) in a triple-zeta basis, and MP2 in a quadruple-zeta one, in the DFT code (7 atoms): 10 s on 4 vCPUs (AMD EPYC).", "search for the saddle point, with the learned potential OrbMol-v2 (17 atoms): 354 s on 4 vCPUs (AMD EPYC).", "PBE0-D3(BJ) saddle search and vibrations, in the DFT code (17 atoms): 384 s on 8 vCPUs (AMD EPYC)."]}